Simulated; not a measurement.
{"material": "amorphous Hf₀.₈Zn₀.₂O₁.₈ on GaN", "family": "amorphous insulators on GaN and silicon carbide", "design": {"channel": "GaN", "host": "Hf", "guest": "Zn", "share": 0.2, "nitrogen": 0}, "what": "one cell of amorphous Hf₀.₈Zn₀.₂O₁.₈", "formula": "Hf28Zn7O63", "method": "Quenched from the melt with the learned potential PET-MAD, which also gave the vibrations, and relaxed with its cell in r²SCAN (our DFT code). The gap with vibrations is from one snapshot, so its difference from the gap at rest is noisy. A gap is at Γ. It passes over one filled level for every 20 anions, and up to as many empty ones that are spread over fewer than ten atoms. The optical permittivity is from r²SCAN in VASP.", "check_against_measurements": {"summary": "Barriers for holes were compared with 18 photoemission values from three groups, mostly of simple oxides on GaN. A change of insulator within one group's values was 0.63 eV off, against 1.03 eV for predicting no change, but among the metal oxides alone it was hardly better than predicting no change. Barriers for electrons failed the same check (1.6 eV off, no better than no change), and oxynitrides, the interface's own dipole and the other properties are unchecked.", "properties": {"barrier for holes": {"bar": "missed, with an error in a change of 0.63 eV, where 0.5 was allowed and predicting no change gives 1.03", "least_change_taken_as_resolved": "0.65 eV"}}, "failed": {"barrier for electrons": "an error in a change of 1.63 eV, against a bar of 0.50 and 1.60 for predicting no change"}}, "known_limit": "Against 12 measured cases on GaN and SiC, ten of this method's conduction edges were within about 0.8 eV, as often high as low. MgO's was about 3 eV too low, and that of an oxide of Al and Ti 1.5 eV too high. So a change in the barrier for electrons between insulators was no better than predicting none.", "caveats": ["By our own rule, a cell is partly crystallised if its cations' strongest Bragg peak is over half a perfect crystal's. Glassy ones have 0.15 to 0.4 of it, and some lie between.", "The hybrid's gaps of these glasses can miss those of real films by about 2 eV either way. Silica's is 9.9 eV against a measured 8.9 (Afanas'ev and Stesmans, 2000), and MgO's barriers on GaN are 2.3 eV for holes and 0.1 for electrons, against a measured 1.2 and 2.8 (Supardan and colleagues, 2019)."], "quench_ps": 14.4, "partly_crystallised": false, "density_g_cm3": 8.425, "optical_permittivity_zz": 4.012, "gap_ev": {"r2scan": 3.981, "hse06": 5.136, "dielectric_dependent_pbe0": 5.881, "dielectric_dependent_pbe0_with_vibrations": 5.574}, "cations": {"Hf": {"anions_around": 6.357, "median_bond_angstrom": 2.105}, "Zn": {"anions_around": 3.857, "median_bond_angstrom": 1.972}}, "largest_force_left_ev_angstrom": 0.039, "structure_from_learned_potential": {"lattice_angstrom": [[10.85, 0.0, 0.0], [0.0, 10.85, 0.0], [0.0, 0.0, 10.85]], "sites_fractional": [["Hf", 0.1846, 0.4673, 0.1894], ["O", 0.7113, 0.9083, 0.7951], ["O", 0.4002, 0.8723, 0.0492], ["O", 0.2284, 0.57, 0.3547], ["Hf", 0.3336, 0.419, 0.4682], ["Hf", 0.2779, 0.0876, 0.751], ["Zn", 0.7849, 0.2585, 0.7128], ["Hf", 0.8135, 0.8639, 0.9474], ["O", 0.6944, 0.3264, 0.5594], ["O", 0.693, 0.9182, 0.0752], ["O", 0.869, 0.589, 0.6585], ["Hf", 0.3343, 0.8191, 0.8777], ["O", 0.907, 0.8532, 0.6271], ["O", 0.6276, 0.0725, 0.5339], ["O", 0.5179, 0.4398, 0.911], ["Hf", 0.076, 0.9705, 0.0143], ["Hf", 0.0538, 0.69, 0.3853], ["O", 0.368, 0.2485, 0.7837], ["Hf", 0.438, 0.5546, 0.0614], ["Zn", 0.3999, 0.0467, 0.0149], ["O", 0.1194, 0.0477, 0.1816], ["O", 0.9341, 0.3675, 0.6525], ["O", 0.8988, 0.2968, 0.4174], ["O", 0.4017, 0.483, 0.6519], ["Zn", 0.5581, 0.8098, 0.1017], ["Hf", 0.75, 0.187, 0.4368], ["O", 0.4895, 0.1924, 0.0501], ["O", 0.3351, 0.6264, 0.8995], ["Hf", 0.327, 0.7202, 0.2958], ["Hf", 0.7609, 0.7408, 0.6838], ["Hf", 0.4657, 0.2689, 0.2161], ["O", 0.0524, 0.4888, 0.0408], ["O", 0.6157, 0.9327, 0.3144], ["O", 0.6136, 0.1663, 0.7516], ["Hf", 0.8184, 0.4712, 0.5132], ["Hf", 0.3438, 0.4256, 0.8217], ["O", 0.779, 0.4744, 0.3226], ["Hf", 0.6264, 0.5742, 0.3093], ["O", 0.2725, 0.6293, 0.13], ["O", 0.7903, 0.5181, 0.0518], ["Hf", 0.0561, 0.5454, 0.6543], ["O", 0.0783, 0.1298, 0.401], ["O", 0.0229, 0.5896, 0.2386], ["O", 0.1653, 0.8013, 0.9679], ["O", 0.495, 0.5087, 0.4308], ["Zn", 0.569, 0.2568, 0.9023], ["Hf", 0.9563, 0.9716, 0.4958], ["O", 0.2283, 0.0546, 0.9313], ["O", 0.3999, 0.7539, 0.7063], ["O", 0.1671, 0.4727, 0.7981], ["O", 0.5753, 0.6596, 0.9894], ["O", 0.7282, 0.7113, 0.2393], ["Hf", 0.6889, 0.5409, 0.9042], ["O", 0.7491, 0.3336, 0.8758], ["Hf", 0.7845, 0.8799, 0.2437], ["Hf", 0.1453, 0.6074, 0.9409], ["O", 0.3812, 0.7005, 0.4771], ["O", 0.6882, 0.6144, 0.4945], ["O", 0.5964, 0.1943, 0.3238], ["O", 0.8528, 0.0543, 0.3344], ["O", 0.2144, 0.8971, 0.7409], ["O", 0.4074, 0.2561, 0.4969], ["O", 0.3159, 0.3614, 0.2831], ["O", 0.539, 0.442, 0.1815], ["O", 0.1645, 0.3964, 0.5514], ["Hf", 0.9762, 0.1756, 0.228], ["O", 0.1689, 0.8177, 0.2864], ["Hf", 0.5724, 0.9804, 0.6969], ["Hf", 0.513, 0.6309, 0.5919], ["O", 0.394, 0.0048, 0.5961], ["Hf", 0.2099, 0.0049, 0.3323], ["O", 0.9622, 0.1291, 0.0396], ["Hf", 0.4977, 0.0336, 0.4008], ["O", 0.4889, 0.6783, 0.2151], ["O", 0.1377, 0.9313, 0.4992], ["O", 0.0497, 0.6699, 0.7983], ["Hf", 0.2902, 0.8325, 0.5732], ["O", 0.9211, 0.8268, 0.3782], ["O", 0.361, 0.8986, 0.3856], ["Zn", 0.5279, 0.255, 0.6189], ["O", 0.4395, 0.981, 0.8309], ["O", 0.9258, 0.8754, 0.1041], ["O", 0.3008, 0.4212, 0.0276], ["O", 0.9617, 0.9442, 0.8699], ["O", 0.3658, 0.1078, 0.2793], ["O", 0.984, 0.5411, 0.4703], ["O", 0.0597, 0.3362, 0.2272], ["Hf", 0.8997, 0.4593, 0.1764], ["O", 0.8763, 0.1226, 0.5787], ["O", 0.1304, 0.147, 0.6675], ["Hf", 0.0424, 0.2557, 0.5491], ["O", 0.6085, 0.8158, 0.6015], ["O", 0.143, 0.6933, 0.5647], ["Zn", 0.8454, 0.2453, 0.9876], ["O", 0.6336, 0.5984, 0.7318], ["O", 0.801, 0.6994, 0.8713], ["Zn", 0.0425, 0.8397, 0.7474], ["O", 0.8324, 0.2813, 0.1644]]}, "structure_after_r2scan": {"lattice_angstrom": [[10.884, 0.011, 0.077], [0.011, 10.689, -0.021], [0.077, -0.021, 10.951]], "sites_fractional": [["Hf", 0.1858, 0.4658, 0.1899], ["O", 0.7118, 0.9168, 0.7963], ["O", 0.3985, 0.8716, 0.0442], ["O", 0.2281, 0.5676, 0.3561], ["Hf", 0.3343, 0.4143, 0.466], ["Hf", 0.2737, 0.0857, 0.747], ["Zn", 0.7845, 0.2566, 0.7103], ["Hf", 0.8108, 0.8707, 0.948], ["O", 0.6929, 0.3305, 0.5611], ["O", 0.6911, 0.9221, 0.0788], ["O", 0.8679, 0.593, 0.655], ["Hf", 0.3322, 0.8179, 0.8766], ["O", 0.9077, 0.8539, 0.6271], ["O", 0.6259, 0.0745, 0.5346], ["O", 0.5197, 0.4384, 0.9106], ["Hf", 0.0754, 0.9696, 0.0153], ["Hf", 0.0557, 0.6896, 0.3857], ["O", 0.3639, 0.2464, 0.7794], ["Hf", 0.4394, 0.554, 0.0616], ["Zn", 0.3991, 0.0486, 0.0062], ["O", 0.1181, 0.0439, 0.1827], ["O", 0.9348, 0.3695, 0.652], ["O", 0.8966, 0.298, 0.4193], ["O", 0.4112, 0.4719, 0.6529], ["Zn", 0.5551, 0.8134, 0.1003], ["Hf", 0.7458, 0.1883, 0.4377], ["O", 0.4931, 0.1903, 0.0486], ["O", 0.334, 0.6235, 0.9013], ["Hf", 0.3305, 0.7172, 0.2995], ["Hf", 0.7603, 0.7449, 0.6879], ["Hf", 0.467, 0.2654, 0.2141], ["O", 0.0537, 0.4864, 0.0423], ["O", 0.6146, 0.9372, 0.3196], ["O", 0.6112, 0.1729, 0.7507], ["Hf", 0.818, 0.474, 0.5109], ["Hf", 0.3456, 0.4242, 0.8236], ["O", 0.7801, 0.4749, 0.3217], ["Hf", 0.6259, 0.572, 0.3086], ["O", 0.2772, 0.6278, 0.1347], ["O", 0.7914, 0.5202, 0.0502], ["Hf", 0.0547, 0.5439, 0.6541], ["O", 0.0768, 0.1285, 0.4003], ["O", 0.025, 0.5906, 0.2393], ["O", 0.1634, 0.798, 0.9672], ["O", 0.4942, 0.5035, 0.4285], ["Zn", 0.5776, 0.2573, 0.9062], ["Hf", 0.9559, 0.9712, 0.4948], ["O", 0.2275, 0.0515, 0.9281], ["O", 0.398, 0.7493, 0.7062], ["O", 0.17, 0.4708, 0.7968], ["O", 0.5754, 0.6605, 0.9887], ["O", 0.7294, 0.7115, 0.2423], ["Hf", 0.6908, 0.5413, 0.9033], ["O", 0.7542, 0.3341, 0.8748], ["Hf", 0.7816, 0.8826, 0.2448], ["Hf", 0.1429, 0.6043, 0.9375], ["O", 0.3826, 0.6957, 0.4797], ["O", 0.6843, 0.6134, 0.492], ["O", 0.5959, 0.1983, 0.3239], ["O", 0.8514, 0.0565, 0.3347], ["O", 0.2121, 0.8936, 0.7402], ["O", 0.4089, 0.2486, 0.494], ["O", 0.3167, 0.3586, 0.2834], ["O", 0.5396, 0.4411, 0.18], ["O", 0.1661, 0.3952, 0.5519], ["Hf", 0.9758, 0.1754, 0.2282], ["O", 0.1731, 0.8153, 0.2856], ["Hf", 0.5724, 0.9857, 0.6977], ["Hf", 0.5151, 0.6283, 0.5934], ["O", 0.3928, 0.0045, 0.5988], ["Hf", 0.2094, 0.0036, 0.3313], ["O", 0.9697, 0.1338, 0.039], ["Hf", 0.4927, 0.0385, 0.4068], ["O", 0.4916, 0.6807, 0.2155], ["O", 0.1363, 0.9276, 0.4973], ["O", 0.0458, 0.6672, 0.7992], ["Hf", 0.2888, 0.829, 0.5742], ["O", 0.921, 0.8271, 0.3771], ["O", 0.3601, 0.898, 0.3899], ["Zn", 0.5217, 0.271, 0.624], ["O", 0.4382, 0.9801, 0.8287], ["O", 0.9219, 0.878, 0.103], ["O", 0.3027, 0.4175, 0.0287], ["O", 0.9619, 0.9466, 0.8721], ["O", 0.3654, 0.1064, 0.2786], ["O", 0.9859, 0.5402, 0.4704], ["O", 0.0594, 0.3367, 0.2314], ["Hf", 0.8998, 0.4629, 0.1748], ["O", 0.8737, 0.1235, 0.5787], ["O", 0.1275, 0.1438, 0.6628], ["Hf", 0.041, 0.2557, 0.5474], ["O", 0.6086, 0.8168, 0.6068], ["O", 0.1439, 0.691, 0.5655], ["Zn", 0.8546, 0.2509, 0.985], ["O", 0.6355, 0.5973, 0.732], ["O", 0.7995, 0.7038, 0.8719], ["Zn", 0.0394, 0.8404, 0.7478], ["O", 0.8356, 0.2828, 0.1617]]}, "run_times": ["r²SCAN and HSE06 on the channel's crystal in our DFT code (4 atoms): 11 s on 16 vCPUs (Intel Xeon).", "melt, quench and vibrations of the glass with PET-MAD, 6 runs (98 atoms): 1,571 to 3,430 s each on 4 vCPUs (AMD EPYC).", "r²SCAN relaxation of the glass in our DFT code, 6 runs (98 atoms): 182 to 268 s each on 16 vCPUs (AMD EPYC, Intel Xeon).", "levels of the glass in our DFT code, once with HSE06 and twice with dielectric-dependent PBE0, 6 runs (98 atoms): 404 to 908 s each on 16 vCPUs (AMD EPYC, Intel Xeon).", "melt and quench of the insulator on the channel with PET-MAD, 10 runs (289 atoms): 1,062 to 3,374 s each on 16 vCPUs (AMD EPYC, Intel Xeon).", "r²SCAN relaxation of the stack in our DFT code, 10 runs (379 atoms): 439 to 1,462 s each on 16 vCPUs (AMD EPYC, Intel Xeon)."]}